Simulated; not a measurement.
{"formula": "Bi7Ti4TaO21", "space_group": "C2", "property": "refractive index and optical absorption", "method": {"name": "r²SCAN with spin–orbit coupling, by independent particles, with the shift that would give HSE06's gap without the coupling, and without excitons, local fields or phonons", "program": "dft", "known_error": "In our tests it missed 15 measured gaps of compounds of Tl, Pb or Bi by 0.4 eV on average, mostly too low, and eight refractive indices were 4% too high."}, "notes": ["Each transition is smeared by 0.1 eV, which limits how well an onset is placed.", "The onsets share the error of HSE06's gap. In our tests on 25 oxides of early transition metals to which it gave 2 to 4 eV, HSE06 missed the measured gap, mostly an edge of absorption, by 0.4 eV on average, and was usually too wide.", "The remaining notes are on the crystal's structure and ground state.", "With spin–orbit coupling a gap in r²SCAN is usually too narrow, so it needn't be nearer the real one than the gap without."], "caution": "The crystal's structure or ground state is in some doubt; see the notes after the results.", "structure": {"cell": {"a": 58.664, "b": 5.464, "c": 5.41, "beta": 95.18}, "sites": [["Bi", "4c", 0.0375, 0, 0.037], ["Bi", "4c", 0.0375, 0.4999, 0.5365], ["Bi", "4c", 0.1199, 0.018, 0.1403], ["Bi", "4c", 0.1197, 0.5211, 0.5939], ["Bi", "4c", 0.1636, 0.021, 0.6825], ["Bi", "4c", 0.1635, 0.5167, 0.1361], ["Bi", "4c", 0.2498, 0.0033, 0.7419], ["Ti", "2a", 0, 0.4553, 0], ["Ti", "2b", 0, 0.9553, 0.5], ["Ti", "4c", 0.0725, 0.4498, 0.0695], ["Ti", "4c", 0.0724, 0.9497, 0.5726], ["Ti", "4c", 0.2119, 0.4516, 0.7147], ["Ta", "4c", 0.2125, 0.948, 0.2142], ["O", "4c", 0.0053, 0.1699, 0.2504], ["O", "4c", 0.0053, 0.67, 0.2599], ["O", "4c", 0.0331, 0.4053, 0.9616], ["O", "4c", 0.0331, 0.9054, 0.6032], ["O", "4c", 0.0624, 0.2025, 0.3346], ["O", "4c", 0.0624, 0.7024, 0.2877], ["O", "4c", 0.0699, 0.1388, 0.8632], ["O", "4c", 0.0699, 0.6388, 0.7737], ["O", "4c", 0.1021, 0.4432, 0.1576], ["O", "4c", 0.1021, 0.9409, 0.5425], ["O", "4c", 0.1417, 0.2429, 0.8997], ["O", "4c", 0.1417, 0.2438, 0.3997], ["O", "4c", 0.1417, 0.7427, 0.8776], ["O", "4c", 0.1416, 0.744, 0.3779], ["O", "4c", 0.1812, 0.9424, 0.1192], ["O", "4c", 0.1821, 0.4369, 0.7471], ["O", "4c", 0.2133, 0.1368, 0.5151], ["O", "4c", 0.2131, 0.6344, 0.4169], ["O", "4c", 0.2217, 0.2109, 1.0027], ["O", "4c", 0.2214, 0.7101, 0.9425], ["O", "4c", 0.2495, 0.9089, 0.3241]], "relaxed_in": "r²SCAN", "starting_structure": "a guess, made by putting other elements into another crystal's structure, and relaxing or resizing it with learned potentials"}, "values": {"refractive_index_at_long_wavelengths": 2.4, "electronic_permittivity": 5.75, "refractive_index_at_589_nm": 2.49, "refractive_index_at_589_nm_by_polarisation": {"nearly perpendicular to the bc plane": 2.47, "along b": 2.47, "at 3° from c": 2.54}, "birefringence_at_long_wavelengths": 0.059, "birefringence_at_589_nm": 0.07, "abbe_number": 20, "onset_of_direct_absorption_at_1_per_μm_eV": 4.03, "onset_above_band_gap_eV": 0.36, "onset_of_direct_absorption_at_10_per_μm_eV": 4.38, "direct_absorption_at_589_nm_per_μm": 0, "efficiency_of_an_ideal_solar_cell_0.5_μm_thick_by_direct_absorption_percent": 0.0}, "ground_state": {"method": "r²SCAN", "program": "dft", "energy_above_hull_meV_per_atom": 0, "magnetic_order": "none"}, "notes_on_the_results": {"notes": ["Every transition is moved up by 1.07 eV, which without the coupling would make the least direct gap 4.05 eV, as in HSE06. The coupling narrows r²SCAN's least direct gap by 0.20 eV, to 2.77 eV, which the shift makes 3.85 eV. It narrows r²SCAN's band gap by 0.21 eV, and the same change turns the 3.88 eV in HSE06 into 3.67 eV.", "Some polarisation reaches 1 per μm at 3.97 eV, and at 4.09 eV all of them do, a spread of 0.12 eV. The first polarisation lies perpendicular to the bc plane and the last along b, 90° apart.", "Up to 11 eV, the mean ε₂, smoothed by 0.1 eV, has peaks of 10 at 5.7 eV and 7.3 at 8.7 eV.", "Without the coupling, by the same functional and shift, absorption would reach 1 per μm at 4.21 eV, which is 0.33 eV above its band gap of 3.88 eV; the spread between polarisations would be 0.15 eV; the index at 589 nm would be 2.44; the Abbe number would be 23.4; a film's efficiency would be 0.0%.", "HSE06's own gap with the coupling is 3.41 eV, where this spectrum takes 3.67.", "The remaining notes are on the crystal's structure and ground state.", "The ground state's band edges weren't searched for again with spin–orbit coupling, so its gap with that may be too wide.", "Without spin–orbit coupling, a wide gap in r²SCAN of an oxide of Bi is typically within about 10% of the measured edge of absorption."]}, "run_times": {"this_property": ["r²SCAN single point (66 atoms, 25 k-points): 25 s on 16 vCPUs (AMD EPYC).", "HSE06 single point with band energies (66 atoms, 9 k-points, bands at 9 k-points): 4.1 min on 32 vCPUs (Intel Xeon).", "r²SCAN+SOC single point with band energies (66 atoms, 25 k-points, with a search for the band edges over many further k-points): 4.1 min on 16 vCPUs (Intel Xeon).", "r²SCAN+SOC single point with independent-particle optics (66 atoms, 25 k-points, 200-point k-mesh for the optics, 1,060 bands): 40 min on 16 vCPUs (AMD EPYC).", "r²SCAN single point with independent-particle optics, 2 runs (66 atoms, 25 k-points, 530 bands): 2.8 min (k·p interpolation between the k-points) and 3.6 min (200-point k-mesh for the optics) on 16 vCPUs.", "Together these used 16 vCPU-hours."]}}